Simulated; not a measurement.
{"formula": "CsKAsP2", "space_group": "Fmmm", "property": "Bader charges", "method": {"name": "r²SCAN+rVV10, with Bader's analysis of the density", "program": "our DFT code", "known_error": "In our tests on over 100 crystals, our DFT code's and VASP's mean charges of an element differed by 0.01 e in the median, and by about 0.3 e at most, in perchlorates, where our DFT code's match a calculation with all the electrons."}, "notes": ["A Bader charge is not an oxidation state: in a salt it's usually smaller, and in an alloy it also counts how the atoms share the space.", "Our own script averages the atoms' charges, and gives any maximum of the density on a bond between two like atoms of a non-metal or metalloid to those atoms."], "caution": "The crystal's structure or ground state is in some doubt; see the notes after the results.", "values": {"mean_charges_e": {"Cs": 0.74, "K": 0.79, "As": -0.38, "P": -0.57}, "mean_basin_volumes_Å3": {"Cs": 37.9, "K": 22.3, "As": 36.1, "P": 29.9}}, "structure": {"cell": {"a": 9.805, "b": 9.778, "c": 13.019}, "sites": [["Cs", "8h", 0, 0.2064, 0], ["K", "8f", 0.25, 0.25, 0.25], ["As", "8i", 0, 0, 0.3244], ["P", "16n", 0.197, 0, 0.4177]], "relaxed_in": "r²SCAN+rVV10", "starting_structure": "a calculated one from the Open Quantum Materials Database"}, "ground_state": {"method": "r²SCAN+rVV10", "program": "our DFT code", "energy_above_hull_meV_per_atom": 6, "magnetic_order": "none"}, "notes_on_the_results": {"notes": ["The remaining notes are on the crystal's structure and ground state.", "At its size, the gap in r²SCAN+rVV10 is typically 20 to 40% too narrow, by our tests, and can be under half the real one."]}, "run_times": {"this_property": ["Our DFT code, r²SCAN+rVV10 single point with Bader charges (10 atoms, 128 k-points): 39 s on 4 vCPUs (Intel Xeon)."]}}